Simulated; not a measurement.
{"formula": "Er12Re5C15", "space_group": "P-62m", "property": "orbital make-up of the electronic states", "method": {"name": "r²SCAN, with Löwdin's projections of the states", "program": "our DFT code", "known_error": "In our tests on 61 crystals, our DFT code and VASP agreed within 0.05 eV on a centre and 1 point on a share nine times in ten, but another choice of orbitals often changes a share by 10 to 60% of itself, and typically moves a centre by 0.1 eV, or by 0.3 for an early metal's d and 0.7 for a metal's p."}, "notes": ["Our DFT code projects the states on free atoms' orbitals, made orthogonal by Löwdin's method, and our own script averages over energy, so counts and shares are approximate.", "A shell's centre is the mean energy of the middle 80% of its filled states, over all its element's atoms, and its marks are the means around their 10% and 90% points. Its count includes its share of the bonds, so a formally empty shell has one too.", "Energies are from the Fermi level, and states are counted down to −12 eV, or −17 for Er 5d and C 2p. A shell may have gaps between its marks, so its centre is a mean and needn't be a level. Weight in a distant band can pull a mark far out, and the centre too.", "Densities of states are of both spins, and are converged to about 5%, except beside narrow peaks and in dips. Those at the Fermi level are averaged over about 0.1 eV, so beside a steep edge they take in its tail.", "The rest of the states lies in shells that aren't named, such as most elements' outer s, or in no orbital, as between the atoms. Most metals' empty p shells aren't projected on, so their neighbours' counts and shares take in part of that weight.", "The d shell of Er is wide enough to take in part of the neighbours' states, so its weight in the filled states and at the Fermi level can be too high.", "These states are calculated without spin–orbit coupling, which would split Re 5d.", "The remaining notes are on the crystal's structure and ground state.", "Er is calculated as trivalent, with its 4f electrons held in the core, so their moment and levels are left out. Its PAW file is pslibrary's, regenerated with an added f projector that was set by agreement with VASP.", "The ground state's values with spin–orbit coupling are our DFT code's without it, plus the changes that VASP finds in r²SCAN, since our DFT code can't add it with our PAW files that hold 4f electrons in the core."], "caution": "The crystal's structure or ground state is in some doubt; see the notes after the results.", "structure": {"cell": {"a": 10.626, "c": 5.017}, "sites": [["Er", "3f", 0.2061, 0, 0], ["Er", "3f", 0.5724, 0, 0], ["Er", "6k", 0.1865, 0.4558, 0.5], ["Re", "2c", "1/3", "2/3", 0], ["Re", "3g", 0.8461, 0, 0.5], ["C", "3g", 0.215, 0, 0.5], ["C", "3g", 0.5384, 0, 0.5], ["C", "3g", 0.6657, 0, 0.5], ["C", "6j", 0.1896, 0.4678, 0]], "relaxed_in": "r²SCAN", "starting_structure": "a calculated one from the Materials Project"}, "values": {"filled_shells": {"Er 5d": {"electrons_per_atom": 1.9, "centre_eV": -3.45, "lower_mark_eV": null, "upper_mark_eV": -0.8}, "Re 5d": {"electrons_per_atom": 5.6, "centre_eV": -3.57, "lower_mark_eV": -7.6, "upper_mark_eV": -1.2}, "C 2p": {"electrons_per_atom": 3.2, "centre_eV": -3.9, "lower_mark_eV": -6.8, "upper_mark_eV": -1.5}}, "states_at_the_fermi_level_per_eV_per_atom": 0.19, "mean_states_per_eV_per_atom_in_ranges_from_the_fermi_level": {"−1.5 to 0 eV": 0.31, "−0.3 to 0 eV": 0.19, "0 to 0.3 eV": 0.3, "0 to 1.5 eV": 0.37}, "shares_at_the_fermi_level_percent": {"Er 5d": 51, "C 2p": 19, "Re 5d": 19, "the rest": 10}, "states_at_the_fermi_level_per_eV_per_atom_of_its_element": {"Er 5d": 0.27, "Re 5d": 0.24, "C 2p": 0.081}}, "ground_state": {"method": "r²SCAN", "program": "our DFT code", "energy_above_hull_meV_per_atom": 31, "magnetic_order_without_4f_moments": "ferromagnetic", "kind_of_order_is_decided_in_this_method": false}, "notes_on_the_results": {"notes": ["Part of Er 5d lies far down, among the s bands, which pull its lower mark down to −9.6 eV, so that isn't given as a value.", "Within 1.5 eV of the Fermi level the density of states, per eV and atom and averaged over about 0.1 eV, is highest (0.63) at −1.40 eV. Within 1.5 eV of the Fermi level it is lowest (0.17) at −0.10 eV.", "The remaining notes are on the crystal's structure and ground state.", "The magnetic order is undecided, since no order with opposed spins was tried. DFT often gives a metal weak moments, outside its 4f shells, that the real one lacks, so this one's may not be real. In the real crystal, ordered 4f spins can induce such weak moments, and set their order."]}, "run_times": {"this_property": ["Our DFT code, r²SCAN single point with density of states (32 atoms, 112 k-points, 637-point k-mesh for the density of states, spin-polarised): 4.2 min on 16 vCPUs (AMD EPYC)."]}}